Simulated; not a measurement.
{"formula": "CaY2Cu4Ga2", "space_group": "C2/m", "property": "relaxed structure and formation energy", "method": {"name": "r²SCAN", "program": "dft", "known_error": "On alloys and other crystals with few anions or none in our tests, it missed measured formation enthalpies by 0.05 eV per atom and volumes by 1.5% on average. Its competing phases and elements may have used any of our builds. Put on one zero, their energies agreed within 0.13 meV per atom in nine of ten, but about one magnetic run in fifty ended in another state."}, "notes": ["A learned potential took the relaxation's first steps, and DFT finished it. No distortion of lower symmetry was looked for, except any that an order of spins or orbitals brings, so the crystal may be unstable against one.", "The hull is built from a list of measured and predicted phases of these elements, in the same method. Most of those were relaxed by a learned potential and then loosely by DFT, which in a few left the potential's cell as it was.", "In our tests the cohesive energies of 22 transition metals missed by 0.4 eV per atom on average, and a compound carries its elements' errors in proportion.", "The states at the Fermi level are averaged over about 0.1 eV.", "A label such as Cu1 counts that element's sites, in the structure's order.", "The formation energy is relative to fcc Ca, hcp Y (ferromagnetic in r²SCAN, unlike the real metal; the moments lower that metal by about 40 meV per Y atom), fcc Cu and α-Ga.", "Our list of phases has no other structure of this formula, so none was compared."], "values": {"formation_energy_eV_per_atom": -0.373, "energy_above_hull_meV_per_atom": 51, "cohesive_energy_eV_per_atom": 3.88, "band_gap_eV": 0.0, "states_at_fermi_level_per_eV_per_atom": 0.52, "unenhanced_sommerfeld_coefficient_mJ_per_K2_per_mol_of_atoms": 1.23, "density_g_per_cm3": 5.91, "volume_Å3_per_atom": 19.09, "magnetic_order": "none", "dimensions_of_bonding": 3, "is_polar": false, "nearest_neighbours_Å": {"Cu–Ga": 2.49, "Ca–Cu": 2.85, "Y–Cu": 2.93}, "neighbours": {"Ca": "8 Cu (2 at 2.85, 4 at 3.17 and 2 at 3.31 Å), 6 Ga (2 at 3.34 and 4 at 3.63 Å) and 4 Y at 3.77 Å", "Y": "6 Cu at 2.93 to 3.03 Å, 4 Ga (1 at 3.14, 1 at 3.16 and 2 at 3.22 Å), 3 Y (1 at 3.46 and 2 at 3.62 Å) and 2 Ca at 3.77 Å", "Cu1": "2 Ga at 2.51 Å, 2 Cu at 2.52 and 2.68 Å, 5 Y (2 at 2.96, 1 at 2.97 and 2 at 3.03 Å) and 1 Ca at 3.31 Å", "Cu2": "3 Ga (2 at 2.49 and 1 at 2.51 Å), 3 Cu (2 at 2.51 and 1 at 2.68 Å), 3 Ca (1 at 2.85 and 2 at 3.17 Å) and 1 Y at 2.93 Å", "Ga": "5 Cu (2 at 2.49 and 3 at 2.51 Å), 4 Y (1 at 3.14, 1 at 3.16 and 2 at 3.22 Å) and 1 Ca at 3.34 Å"}, "lowest_mixture_of_other_formulas": [{"formula": "YCuGa", "space_group": "Pnma", "share_of_atoms": 0.667, "formation_energy_eV_per_atom": -0.58, "structure_is_from": "Alexandria"}, {"formula": "CaCu5", "space_group": "P6/mmm", "share_of_atoms": 0.167, "formation_energy_eV_per_atom": -0.115, "structure_is_from": "the Materials Project"}, {"formula": "CaCu", "space_group": "P2_1/m", "share_of_atoms": 0.167, "formation_energy_eV_per_atom": -0.108, "structure_is_from": "the Materials Project"}], "energy_above_that_mixture_meV_per_atom": 51}, "structure": {"cell": {"a": 10.12, "b": 4.201, "c": 8.237, "beta": 101.11}, "sites": [["Ca", "2a", 0, 0, 0], ["Y", "4i", 0.3779, 0, 0.621], ["Cu", "4i", 0.0861, 0, 0.6327], ["Cu", "4i", 0.262, 0, 0.9212], ["Ga", "4i", 0.3098, 0, 0.2323]], "relaxed_in": "r²SCAN", "before_relaxation": {"source": "a calculated one from the Open Quantum Materials Database", "space_group": "C2/m", "cell": {"a": 10.184, "b": 4.22, "c": 8.252, "beta": 99.83}, "sites": [["Ca", "2a", 0, 0, 0], ["Y", "4i", 0.3763, 0, 0.6206], ["Cu", "4i", 0.0839, 0, 0.6324], ["Cu", "4i", 0.2651, 0, 0.9216], ["Ga", "4i", 0.3142, 0, 0.2326]]}}, "notes_on_the_results": {"notes": ["No lower state came from starting with parallel or opposed spins."]}, "run_times": {"relaxation_and_ground_state": ["The learned potential PET-MAD, first guess at the structure, which DFT may not use (9 atoms): 13 s on 4 vCPUs (AMD EPYC).", "r²SCAN single point, 4 runs (9 atoms): from 12 s (200 k-points, light settings) to 22 s (60 k-points, spin-polarised) on 4 vCPUs (AMD EPYC), summing to 71 s.", "r²SCAN single point, 9 runs: from 8 s (9 atoms, 200 k-points, spin-polarised, light settings) to 42 s (18 atoms, 120 k-points, spin-polarised, light settings) on 16 vCPUs, summing to 2.9 min.", "r²SCAN relaxation, 2 runs (9 atoms, 5 steps): 14 s (240 k-points) and 23 s (576 k-points) on 16 vCPUs (AMD EPYC).", "r²SCAN single point with band energies (9 atoms, 240 k-points, bands at 372 k-points): 21 s on 16 vCPUs (AMD EPYC).", "Together these used 67 vCPU-minutes."]}}